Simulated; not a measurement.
{"material": "amorphous SiO₂/largely crystalline HfO₂ with an oxide layer of 75% Lu and 25% V", "family": "dipole layers between amorphous silica and largely crystalline hafnia", "design": {"dopant": "Lu", "codopant": "V", "share": 25}, "added_cations_1e14_per_cm2": {"Lu": 5.44, "V": 1.81}, "method": "Learned potentials made this structure. NEP89 quenched the two films, and PET-MAD relaxed them, and then, with every mass set to 25 u, melted the middle of the stack at 5000 K, held it at 3200 K for 4.5 ps, cooled it to 1400 K in 9 ps and then to 100 K, and relaxed it. r²SCAN at 500 eV (PAW, Γ point, dipole correction) then relaxed it for up to 12 steps, towards 0.12 eV/Å. Atoms tagged 0 stayed where the potentials put them, and those tagged 2 moved as one body. The undoped stacks' and crystalline oxides' values were calculated beforehand in the DFT code, with the same PAW files. A threshold shift is the vacuum step of a blank, which is the same stack with a layer of HfO₂, less this stack's.", "check_against_measurements": "This method missed its check: for six elements, differences between mean shifts were 0.32 V off, where 0.25 was allowed and predicting no change gives 0.44. That supports a large change's direction, and not its size. The other quantities are unchecked. No measured shift was compared for Lu. No measured shift was compared for V.", "limits": "There is no silicon channel, gate metal or fixed charge, and the layer was put at the interface by hand. The potentials have no explicit long-range electrostatics. PET-MAD's energies favour large dipoles more than r²SCAN's do, so it probably exaggerates differences between layers. The slab's free faces can set its gap. The melt's height is fixed by an assumed volume for each oxide, which the added thickness mostly repeats.", "note": "This is one small glass. Its step scatters from glass to glass by 0.6 to 1.2 V, depending on the layer, so only the mean of many is a prediction. A state's shares are as the DFT code divides it among the atoms, and another division would give other shares.", "zero_of_the_shifts": "The blank only adds HfO₂ to HfO₂, which should shift nothing, yet its vacuum step lies 0.26 ± 0.05 V from that of the stack with no layer, for an unknown cause. So the zero of these shifts is unsure by about that much, and those from the blank were mostly more negative than the measured ones. This layer's mean shift is negative from the blank and positive from the stack with no layer, so the calculation doesn't show which way it moves a threshold.", "threshold_shift_of_all_cells_V": {"mean": -0.107, "standard_error": 0.081, "cells": 127, "mean_from_the_stack_with_no_layer": 0.166}, "r2SCAN": {"vacuum_step_hafnia_less_silica_eV": -1.606, "slab_gap_eV": 2.29, "highest_filled_state_shares": {"Si": 0.0, "O": 0.94, "Hf": 0.05, "Lu": 0.01, "V": 0.0}, "lowest_empty_state_shares": {"Si": 0.0, "O": 0.21, "Hf": 0.02, "Lu": 0.01, "V": 0.75}, "threshold_shift_V": 0.133, "largest_force_left_eV_per_angstrom": 0.078, "dopants": {"Lu": {"effective_coordination_number": 4.29, "oxygen_bond_angstrom": 2.131, "share_of_its_oxygens_on_Si": 0.43, "share_of_its_oxygens_on_Hf": 0.43}, "V": {"effective_coordination_number": 3.66, "oxygen_bond_angstrom": 1.72, "share_of_its_oxygens_on_Si": 0.11, "share_of_its_oxygens_on_Hf": 0.44}}, "Si_O_Si_bridges": 39, "oxygens_on_one_Si": 18, "O_O_bonds": 0}, "structure_from_the_learned_potentials": {"cell_angstrom": [10.5, 10.5, 29.0], "elements": "Si Si O O O O O Si O O Si O O O Si O O O Si O O Si Si O O O O Si O O O O Si O Si O Si O Si O O O O O Si O Si Si Si O O Si Si O O O O O O Si O O O O O Si O Si Si O Si O O O O Hf O Hf Hf Hf O O O O O O Hf Hf Hf O O O Hf Hf Hf O O O O O Hf O O O O Hf Hf O O Hf O Hf O O O Hf Hf O O O Hf Hf O O Hf O Hf Hf O Hf O Hf O O O O O O O O O O O O Lu O O O O O V O Lu O Lu O Lu O Lu O O Lu V O O O", "tags": "0001110101000000110010010001101100011110110111111000000001011011000101102221221221121121121221121121222211112222121212121211112221221111111122221111111111111111111111", "positions_angstrom": [[7.484, 8.54, 6.058], [7.099, 0.85, 6.046], [1.597, 6.34, 5.715], [6.098, 7.887, 13.004], [4.886, 4.526, 11.917], [8.012, 8.493, 10.597], [4.735, 9.194, 8.724], [2.888, 10.06, 11.204], [6.748, 2.186, 5.18], [8.289, 0.488, 11.428], [2.865, 2.581, 6.182], [6.34, 3.605, 7.29], [8.898, 7.745, 6.104], [1.711, 3.65, 5.746], [1.023, 4.974, 6.357], [5.766, 0.5, 6.946], [9.817, 5.825, 15.328], [1.738, 5.26, 16.17], [5.43, 6.338, 5.821], [4.28, 2.982, 5.542], [6.818, 2.725, 11.101], [6.027, 9.98, 8.196], [9.657, 0.68, 7.876], [9.606, 2.685, 11.148], [5.428, 6.012, 7.436], [2.886, 7.628, 7.672], [1.308, 4.886, 7.959], [0.688, 4.985, 14.988], [1.481, 6.211, 10.307], [9.919, 5.189, 6.165], [6.763, 0.136, 9.455], [1.282, 5.136, 13.5], [6.574, 5.019, 8.073], [10.076, 2.051, 8.671], [5.82, 3.424, 5.749], [1.623, 3.015, 10.06], [8.199, 2.08, 11.757], [0.247, 2.386, 18.2], [3.042, 5.407, 17.087], [6.456, 7.503, 5.391], [3.129, 0.899, 10.273], [10.005, 4.64, 9.615], [7.07, 8.876, 7.606], [7.786, 5.721, 12.85], [5.633, 3.748, 10.677], [6.338, 4.815, 9.651], [3.714, 1.344, 17.03], [4.515, 8.277, 13.176], [8.12, 10.01, 10.136], [3.097, 2.569, 7.782], [2.08, 8.963, 5.586], [1.762, 10.338, 6.416], [2.645, 7.499, 6.067], [8.332, 1.097, 7.066], [2.472, 10.2, 7.86], [7.482, 9.965, 5.246], [10.321, 6.966, 8.116], [2.629, 8.864, 10.125], [4.007, 6.961, 5.378], [0.552, 5.798, 9.076], [6.326, 8.396, 17.431], [2.395, 1.121, 5.662], [9.349, 10.128, 9.055], [4.348, 3.098, 9.921], [0.201, 0.15, 6.746], [9.241, 6.435, 6.994], [7.943, 5.784, 7.686], [10.454, 3.09, 9.842], [3.154, 8.936, 8.594], [0.058, 3.443, 15.155], [3.013, 2.338, 9.434], [5.884, 4.93, 5.093], [5.598, 4.275, 21.89], [5.601, 7.775, 21.884], [8.126, 0.781, 22.084], [10.02, 8.5, 19.871], [8.123, 7.78, 22.081], [4.342, 0.775, 23.467], [2.804, 7.551, 19.489], [9.592, 4.277, 23.479], [2.872, 7.772, 22.074], [3.792, 6.886, 12.709], [7.037, 6.052, 20.316], [0.351, 0.788, 21.886], [5.055, 2.226, 16.95], [1.61, 5.974, 20.274], [4.343, 4.273, 23.473], [0.571, 1.823, 16.276], [1.448, 0.763, 19.345], [5.632, 2.527, 23.847], [9.601, 5.337, 18.878], [0.347, 4.275, 21.896], [9.592, 7.778, 23.468], [7.731, 4.412, 19.328], [0.488, 4.125, 19.682], [3.192, 2.521, 23.902], [0.411, 7.895, 18.229], [6.954, 0.418, 18.2], [0.383, 9.53, 23.83], [7.016, 2.22, 20.108], [1.76, 9.526, 22.363], [0.35, 7.774, 21.886], [2.876, 0.778, 22.077], [3.193, 9.523, 23.888], [3.072, 7.061, 17.465], [8.648, 1.558, 18.741], [5.475, 0.939, 19.775], [5.653, 4.183, 18.864], [8.442, 6.033, 23.901], [9.595, 0.779, 23.471], [5.602, 0.785, 21.888], [1.756, 2.525, 22.376], [7.258, 5.548, 17.567], [5.631, 9.526, 23.835], [1.742, 9.332, 20.186], [7.008, 6.028, 22.373], [4.466, 8.575, 16.747], [8.123, 4.278, 22.093], [4.312, 8.804, 18.934], [3.193, 6.028, 23.899], [4.132, 4.296, 20.044], [7.01, 9.53, 22.371], [1.688, 2.568, 20.293], [6.779, 10.267, 15.505], [6.182, 7.808, 19.551], [4.361, 2.435, 20.461], [4.34, 7.772, 23.463], [1.755, 6.022, 22.375], [8.444, 9.528, 23.899], [6.064, 3.957, 16.824], [0.382, 6.03, 23.847], [7.008, 2.529, 22.378], [2.773, 4.518, 18.439], [8.233, 2.414, 13.3], [1.296, 0.145, 17.452], [6.513, 9.606, 20.335], [7.85, 3.067, 17.641], [4.376, 6.436, 19.949], [9.901, 10.455, 19.51], [9.269, 3.115, 20.02], [8.444, 2.528, 23.907], [5.631, 6.026, 23.839], [0.384, 2.525, 23.85], [2.872, 4.274, 22.09], [5.752, 5.691, 13.465], [3.462, 0.994, 18.641], [6.632, 4.408, 14.944], [8.321, 7.964, 19.123], [0.307, 0.401, 14.775], [3.932, 10.377, 16.385], [0.669, 9.68, 13.59], [8.723, 8.537, 16.284], [0.232, 9.192, 16.456], [4.375, 8.232, 14.794], [8.974, 6.63, 17.284], [1.584, 10.246, 12.162], [2.559, 5.455, 11.893], [2.506, 2.146, 16.281], [8.549, 4.234, 14.167], [9.162, 0.515, 16.9], [1.388, 8.595, 14.63], [8.106, 7.774, 12.469], [7.59, 9.882, 16.794], [9.747, 8.925, 13.179], [4.056, 9.561, 12.262], [4.422, 5.132, 16.331]]}, "structure_after_r2SCAN": {"cell_angstrom": [10.5, 10.5, 29.0], "elements": "Si Si O O O O O Si O O Si O O O Si O O O Si O O Si Si O O O O Si O O O O Si O Si O Si O Si O O O O O Si O Si Si Si O O Si Si O O O O O O Si O O O O O Si O Si Si O Si O O O O Hf O Hf Hf Hf O O O O O O Hf Hf Hf O O O Hf Hf Hf O O O O O Hf O O O O Hf Hf O O Hf O Hf O O O Hf Hf O O O Hf Hf O O Hf O Hf Hf O Hf O Hf O O O O O O O O O O O O Lu O O O O O V O Lu O Lu O Lu O Lu O O Lu V O O O", "tags": "0001110101000000110010010001101100011110110111111000000001011011000101102221221221121121121221121121222211112222121212121211112221221111111122221111111111111111111111", "positions_angstrom": [[7.484, 8.54, 6.058], [7.099, 0.85, 6.046], [1.597, 6.34, 5.715], [6.309, 8.222, 13.146], [4.803, 4.816, 11.821], [8.098, 8.635, 10.809], [4.735, 9.194, 8.724], [3.099, 10.234, 11.075], [6.748, 2.186, 5.18], [8.175, 0.666, 11.46], [2.865, 2.581, 6.182], [6.34, 3.605, 7.29], [8.898, 7.745, 6.104], [1.711, 3.65, 5.746], [1.023, 4.974, 6.357], [5.766, 0.5, 6.946], [9.624, 6.734, 14.929], [1.527, 6.3, 15.96], [5.43, 6.338, 5.821], [4.28, 2.982, 5.542], [6.704, 2.88, 11.205], [6.027, 9.98, 8.196], [9.657, 0.68, 7.876], [9.549, 2.765, 11.118], [5.428, 6.012, 7.436], [2.886, 7.628, 7.672], [1.308, 4.886, 7.959], [0.536, 5.911, 14.748], [1.533, 6.341, 10.197], [9.919, 5.189, 6.165], [6.747, 0.131, 9.466], [1.249, 5.941, 13.314], [6.574, 5.019, 8.073], [10.076, 2.051, 8.671], [5.82, 3.424, 5.749], [1.595, 2.994, 10.048], [8.137, 2.255, 11.78], [0.225, 3.367, 17.913], [2.917, 6.388, 16.771], [6.456, 7.503, 5.391], [3.298, 0.994, 10.09], [10.035, 4.677, 9.624], [7.07, 8.876, 7.606], [7.84, 5.957, 12.74], [5.566, 3.905, 10.68], [6.363, 4.883, 9.649], [3.668, 2.261, 16.925], [4.75, 8.726, 13.073], [8.11, 10.112, 10.215], [3.097, 2.569, 7.782], [2.08, 8.963, 5.586], [1.762, 10.338, 6.416], [2.645, 7.499, 6.067], [8.332, 1.097, 7.066], [2.472, 10.2, 7.86], [7.482, 9.965, 5.246], [10.321, 6.966, 8.116], [2.669, 8.948, 10.15], [4.007, 6.961, 5.378], [0.563, 5.821, 9.054], [6.326, 9.417, 17.13], [2.395, 1.121, 5.662], [9.322, 10.177, 9.1], [4.282, 3.304, 9.908], [0.201, 0.15, 6.746], [9.241, 6.435, 6.994], [7.943, 5.784, 7.686], [10.446, 3.11, 9.829], [3.154, 8.936, 8.594], [0.023, 4.336, 15.001], [3.014, 2.447, 9.405], [5.884, 4.93, 5.093], [5.555, 5.357, 21.58], [5.558, 8.858, 21.573], [8.083, 1.864, 21.774], [9.951, 9.513, 19.614], [8.08, 8.862, 21.771], [4.299, 1.857, 23.157], [2.699, 8.599, 19.161], [9.549, 5.36, 23.169], [2.829, 8.854, 21.764], [3.99, 7.327, 12.664], [7.021, 7.124, 20.003], [0.308, 1.87, 21.576], [5.044, 3.088, 17.191], [1.568, 6.999, 19.975], [4.3, 5.355, 23.163], [0.621, 2.666, 16.024], [1.37, 1.81, 19.149], [5.589, 3.609, 23.537], [9.522, 6.341, 18.498], [0.304, 5.358, 21.586], [9.549, 8.861, 23.158], [7.674, 5.428, 19.074], [0.462, 5.19, 19.332], [3.149, 3.603, 23.592], [0.508, 8.864, 18.085], [7.046, 1.403, 17.918], [0.34, 10.612, 23.52], [6.997, 3.318, 19.798], [1.717, 10.608, 22.053], [0.307, 8.856, 21.575], [2.833, 1.861, 21.767], [3.15, 10.605, 23.578], [3.068, 8.015, 17.151], [8.664, 2.607, 18.422], [5.436, 2.066, 19.43], [5.601, 5.284, 18.669], [8.399, 7.116, 23.591], [9.552, 1.862, 23.16], [5.56, 1.868, 21.578], [1.713, 3.608, 22.066], [7.094, 6.532, 17.175], [5.588, 10.609, 23.525], [1.693, 10.384, 19.925], [6.965, 7.11, 22.062], [4.459, 9.556, 16.481], [8.08, 5.361, 21.783], [4.258, 9.776, 18.614], [3.15, 7.11, 23.588], [4.017, 5.374, 19.779], [6.968, 10.612, 22.061], [1.665, 3.669, 19.995], [6.793, 11.329, 15.242], [6.116, 8.873, 19.266], [4.324, 3.508, 20.159], [4.298, 8.855, 23.152], [1.712, 7.105, 22.065], [8.402, 10.611, 23.589], [5.906, 4.885, 16.666], [0.339, 7.112, 23.537], [6.965, 3.612, 22.068], [2.67, 5.527, 18.147], [8.25, 2.688, 13.306], [1.296, 1.107, 17.26], [6.454, 10.674, 20.014], [7.797, 4.104, 17.36], [4.282, 7.477, 19.685], [9.834, 11.457, 19.225], [9.258, 4.163, 19.724], [8.401, 3.61, 23.596], [5.588, 7.109, 23.529], [0.341, 3.607, 23.54], [2.829, 5.357, 21.78], [5.799, 6.037, 13.24], [3.352, 1.866, 18.508], [6.466, 4.762, 14.764], [8.301, 8.976, 18.773], [0.514, 1.153, 14.548], [3.956, 11.38, 16.146], [0.847, 10.276, 13.498], [8.759, 9.547, 15.992], [0.276, 10.094, 16.316], [4.376, 9.096, 14.582], [8.793, 7.603, 16.945], [1.908, 10.566, 12.127], [2.681, 5.918, 11.822], [2.552, 3.128, 16.122], [8.454, 4.524, 14.155], [9.2, 1.572, 16.568], [1.432, 9.242, 14.683], [8.38, 8.028, 12.717], [7.625, 10.91, 16.508], [9.948, 9.538, 13.017], [4.415, 9.867, 11.962], [4.254, 5.938, 15.996]]}, "run_times": ["melt and quench of 2 cells with the learned potential PET-MAD, 64 runs (166 atoms): 2,154 to 5,784 s each on 4 vCPUs (AMD EPYC, Intel Xeon).", "r²SCAN relaxation, 128 runs (166 atoms): 105 to 1,331 s each on 16 vCPUs (AMD EPYC, Intel Xeon).", "HSE06 single point, 4 runs (166 atoms): 448 to 877 s each on 16 vCPUs (AMD EPYC, Intel Xeon)."]}